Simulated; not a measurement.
{"material": "Al0.67Sc0.33N with Zn on 4.17% of the cation sites and Ti on 4.17% of the cation sites, stress-free", "wanted": "its permittivity, stiffness and piezoelectric constants", "series": ["Wurtzites with 2 Zn on cation sites and 2 Ti on cation sites, in a cell of 48 formula units, stress-free: the host changes", "Al0.67Sc0.33N with 2 X on cation sites and 2 Ti on cation sites, in a cell of 48 formula units, stress-free: the element X changes", "Al0.67Sc0.33N with n Zn on cation sites and n Ti on cation sites, in a cell of 48 formula units, stress-free: the number n changes", "Al0.67Sc0.33N with 2 Zn on cation sites and 2 X on cation sites, in a cell of 48 formula units, stress-free: the element X changes"], "method": "Plane-wave PAW DFT in our DFT code, at 0 K, in a neutral periodic cell of 48 formula units, Al28Sc16Ti2Zn2N48, with a smooth cutoff centred at 570 eV (510 in HSE06). Structures were searched with the learned potential PET-MAD, and relaxed on the forces of r²SCAN+rVV10. The cations are in one fixed quasi-random arrangement. The cell's a and c are relaxed, and it keeps its hexagonal shape. Values in r²SCAN, PBEsol, LDA and HSE06 are each relaxed again in that functional, on its own lattice. Gaps are between the last filled and the first empty level on four k-points that include Γ, after a search for lower electronic states. Optical permittivities and Born charges are by perturbation theory, on k-points that our DFT code refines. The ions' harmonic response, the stiffness and the Berry phases are by finite differences on the k-point (¼, ¼, ¼), and in HSE06 on those four points.", "definitions": "Permittivities are relative and at fixed strain, stiffnesses are at fixed field, and piezoelectric constants are the proper ones. All are those of one domain, with no part from moving walls, hopping defects or a change of phase. Axis 3 is c, from a cation to the anion that it bonds along c, and the tensors are averaged about it. d33f = e33/C33 and e31f = e31 − e33·C13/C33 are a clamped film's, kt² = e33²/(e33² + ε₀·ε33·C33), and the sound speed is the longitudinal one at open circuit. The effective polar frequency is that at which one vibration with all the Born charges' strength would give the ions' part of the permittivity. The shifts are means along axis 3, for a field or a strain along it, and linearity is tested only there. Coordinations are Hoppe's effective ones.", "known_errors": ["Mean errors of r²SCAN+rVV10 against measurements at room temperature, with marks that were set beforehand: undoped wurtzites' stiffness, 5% on 15 values (mark 10%); undoped wurtzites' piezoelectric constants, 17% on 6 values (mark 20%); undoped wurtzites' static permittivity, 8% on 5 values (mark 15%); AlScN's stiffness, 5% on 14 values (mark 10%) and 8% on 6 changes with doping (mark 50%); AlScN's piezoelectric constants e, 10% on 11 values (mark 20%) and 22% on 2 changes with doping (mark 50%); AlScN's piezoelectric constants d, 13% on 7 values (mark 30%); d33 in wurtzite alloys other than AlScN, 57% on 4 values (mark 30%), which misses; their gain in d33, 37% on 6 changes with doping (mark 50%); AlN alloys' coupling, 36% on 7 values (mark 30%) and 65% on 2 changes with doping (mark 50%), which misses; AlN alloys' sound speed, 6% on 5 values (mark 7%) and 20% on 3 changes with doping (mark 50%); AlN alloys' static permittivity, 19% on 8 values (mark 20%); wurtzites' optical permittivity, 12% on 11 values (mark 10%) and 37% on 5 changes with doping (mark 50%), which misses.", "For AlN and its alloys alone, the sizes were off by these amounts: static permittivity −35 to +15% (9 values); constants e −13 to +24% (14 values); constants d −22 to +28% (9 values); coupling −4 to +94% (7 values); stiffness −16 to +14% (19 values); optical permittivity −6 to −3% (3 values).", "Most alloys' measured values are films' or resonators', and laboratories differ by up to about half, so that error may not all be the method's. Strained films, GaN's piezoelectric constants and hosts other than AlN, GaN and ZnO weren't checked against measurements.", "Against denser k-meshes, in three alloys, the semilocal permittivities, stiffnesses and e33 moved by 0.2% at most, and the shears' e by under 2%.", "In 8 polar cells VASP, along our DFT code's patterns of shifts, differed on average by 12.6% in the ions' part of ε33, 1.2% in e33 and 0.3% in C33.", "In 12 nitride alloys, the standard deviation between two or three quasi-random arrangements was 0 to 8% in e33, 1 to 12% in d33f and 0 to 5% in ε33."], "phases": {"wurtzite": {"static_permittivity_33": {"r²SCAN+rVV10": 14.11, "r²SCAN": 14.02, "PBEsol": 15.33, "LDA": 15.28, "HSE06": 13.86}, "static_permittivity_11": {"r²SCAN+rVV10": 9.87, "r²SCAN": 9.92, "PBEsol": 10.46, "LDA": 10.27, "HSE06": 9.65}, "optical_permittivity_33": {"r²SCAN+rVV10": 5.54, "r²SCAN": 5.51, "PBEsol": 6.09, "LDA": 6.06, "HSE06": 5.21}, "optical_permittivity_11": {"r²SCAN+rVV10": 5.21, "r²SCAN": 5.19, "PBEsol": 5.67, "LDA": 5.64, "HSE06": 4.92}, "e33_C_per_m2": {"r²SCAN+rVV10": 2.69, "r²SCAN": 2.56, "PBEsol": 2.92, "LDA": 3.13, "HSE06": 2.68}, "e31_C_per_m2": {"r²SCAN+rVV10": -0.71, "r²SCAN": -0.67, "PBEsol": -0.74, "LDA": -0.8, "HSE06": -0.67}, "e15_C_per_m2": {"r²SCAN+rVV10": -0.23, "r²SCAN": -0.21, "PBEsol": -0.23, "LDA": -0.24, "HSE06": -0.21}, "d33_pm_per_V": {"r²SCAN+rVV10": 27.6, "r²SCAN": 24.4, "PBEsol": 39.3, "LDA": 46.5, "HSE06": 27.0}, "d31_pm_per_V": {"r²SCAN+rVV10": -9.8, "r²SCAN": -8.7, "PBEsol": -13.8, "LDA": -16.2, "HSE06": -9.5}, "d15_pm_per_V": {"r²SCAN+rVV10": -2.3, "r²SCAN": -2.2, "PBEsol": -2.5, "LDA": -2.4, "HSE06": -2.1}, "d33f_pm_per_V": {"r²SCAN+rVV10": 13.93, "r²SCAN": 12.9, "PBEsol": 17.35, "LDA": 18.72, "HSE06": 13.84}, "e31f_C_per_m2": {"r²SCAN+rVV10": -2.59, "r²SCAN": -2.36, "PBEsol": -3.07, "LDA": -3.48, "HSE06": -2.53}, "thickness_coupling_kt2_percent": {"r²SCAN+rVV10": 23.1, "r²SCAN": 21.0, "PBEsol": 27.1, "LDA": 30.2, "HSE06": 23.2}, "C33_GPa": {"r²SCAN+rVV10": 193, "r²SCAN": 199, "PBEsol": 168, "LDA": 167, "HSE06": 193}, "C11_GPa": {"r²SCAN+rVV10": 301, "r²SCAN": 300, "PBEsol": 286, "LDA": 300, "HSE06": 304}, "C12_GPa": {"r²SCAN+rVV10": 151, "r²SCAN": 147, "PBEsol": 149, "LDA": 161, "HSE06": 149}, "C13_GPa": {"r²SCAN+rVV10": 135, "r²SCAN": 132, "PBEsol": 134, "LDA": 143, "HSE06": 134}, "C44_GPa": {"r²SCAN+rVV10": 98, "r²SCAN": 97, "PBEsol": 93, "LDA": 98, "HSE06": 100}, "sound_speed_along_c_km_per_s": {"r²SCAN+rVV10": 8.44, "r²SCAN": 8.46, "PBEsol": 8.08, "LDA": 8.13, "HSE06": 8.45}, "gap_eV": {"r²SCAN+rVV10": 2.71, "r²SCAN": 2.73, "PBEsol": 2.41, "LDA": 2.38, "HSE06": 3.69}, "lattice_constants_A": {"r²SCAN+rVV10": [3.279, 4.996], "r²SCAN": [3.281, 5.017], "PBEsol": [3.286, 4.967], "LDA": [3.263, 4.906], "HSE06": [3.28, 4.999]}, "what_explains_them_in_r²SCAN+rVV10": {"c_over_a": 1.524, "mean_u": 0.3963, "least_and_most_buckling_of_a_column_A": [0.33, 0.62], "volume_per_cation_site_A3": 23.26, "density_g_per_cm3": 3.531, "by_element": {"Al": {"coordination": 4.0, "bond_A": 1.906, "bader_charge_e": 2.49, "born_charge_11_33_e": [2.68, 2.8], "shift_against_N_pm_per_MV_per_cm": 0.29, "shift_against_N_pm_per_percent_of_strain": 1.16}, "Sc": {"coordination": 4.0, "bond_A": 2.075, "bader_charge_e": 1.88, "born_charge_11_33_e": [3.01, 3.28], "shift_against_N_pm_per_MV_per_cm": 0.47, "shift_against_N_pm_per_percent_of_strain": 2.29}, "Ti": {"coordination": 3.9, "bond_A": 1.936, "bader_charge_e": 2.03, "born_charge_11_33_e": [3.49, 4.18], "shift_against_N_pm_per_MV_per_cm": 0.33, "shift_against_N_pm_per_percent_of_strain": 1.35}, "Zn": {"coordination": 3.9, "bond_A": 2.036, "bader_charge_e": 1.08, "born_charge_11_33_e": [1.78, 1.95], "shift_against_N_pm_per_MV_per_cm": 0.36, "shift_against_N_pm_per_percent_of_strain": 1.25}, "N": {"coordination": 3.8, "bond_A": 1.952, "bader_charge_e": -2.21, "born_charge_11_33_e": [-2.78, -2.98]}}, "largest_shear_stress_that_the_held_shape_leaves_GPa": 0.4, "effective_polar_frequency_11_33_per_cm": [603, 474], "ions'_part_of_the_permittivity_33": {"linear": 8.57, "between fields of ±1 MV/cm": 8.56}, "with_the_ions_clamped": {"e33_C_per_m2": -0.56, "C33_GPa": 355}, "ions'_part_of_e33_C_per_m2": {"linear": 3.25, "between strains of ±0.5%": 3.26}}}}, "changes": {"from": "AlN with Sc on 33.3% of the cation sites, stress-free", "the wurtzite phase's static permittivity along c": {"r²SCAN+rVV10": 1.18, "r²SCAN": 1.13, "PBEsol": 1.42, "LDA": 1.52, "HSE06": 1.08, "methods_agree_on_the_sign": "yes"}, "the wurtzite phase's e33, in C/m²": {"r²SCAN+rVV10": 0.17, "r²SCAN": 0.15, "PBEsol": 0.23, "LDA": 0.28, "HSE06": 0.15, "methods_agree_on_the_sign": "yes"}, "the wurtzite phase's d33 with its plane clamped, in pm/V": {"r²SCAN+rVV10": 1.87, "r²SCAN": 1.58, "PBEsol": 2.83, "LDA": 3.43, "HSE06": 1.67, "methods_agree_on_the_sign": "yes"}, "the wurtzite phase's thickness coupling kt², in %": {"r²SCAN+rVV10": 2.1, "r²SCAN": 1.7, "PBEsol": 3.1, "LDA": 3.8, "HSE06": 1.8, "methods_agree_on_the_sign": "yes"}, "the wurtzite phase's C33, in GPa": {"r²SCAN+rVV10": -16, "r²SCAN": -14, "PBEsol": -17, "LDA": -20, "HSE06": -15, "methods_agree_on_the_sign": "yes"}}, "r²SCAN+rVV10_structure_of_the_wurtzite_phase": {"cell_A": [[9.837, 0.0, 0.0], [0.0, 11.358, 0.0], [0.0, 0.0, 9.991]], "fractional_positions": {"Al": "0.9992 0.0074 0.0024; 0.1657 0.2419 0.0028; 0.9972 0.1601 0.2510; 0.9933 0.0059 0.5037; 0.1537 0.2510 0.5002; 0.9943 0.1632 0.7551; 0.1585 0.9265 0.2568; 0.9913 0.4977 0.5069; 0.9957 0.6753 0.7416; 0.1604 0.9207 0.7504; 0.3334 0.1692 0.2624; 0.5065 0.4076 0.2608; 0.5108 0.2483 0.5009; 0.3400 0.4967 0.0104; 0.5019 0.7495 0.9995; 0.5099 0.9201 0.2587; 0.5132 0.7513 0.5049; 0.5043 0.9131 0.7467; 0.8346 0.2418 0.9999; 0.6690 0.1611 0.2579; 0.6735 0.9977 0.5042; 0.8324 0.2442 0.5036; 0.6726 0.1602 0.7495; 0.8361 0.9217 0.2578; 0.6743 0.5040 0.5017; 0.8294 0.7519 0.5069; 0.6713 0.6739 0.7541; 0.8380 0.9218 0.7474", "Sc": "0.1592 0.4100 0.2430; 0.9932 0.4985 0.9861; 0.1594 0.7549 0.0041; 0.1574 0.7539 0.4860; 0.3322 0.9984 0.0055; 0.5023 0.2525 0.0021; 0.3363 0.9984 0.4843; 0.3323 0.1631 0.7355; 0.5065 0.4177 0.7433; 0.3401 0.6728 0.2412; 0.3329 0.4955 0.4845; 0.3336 0.6721 0.7474; 0.6693 0.9977 0.9962; 0.8301 0.4095 0.2535; 0.8344 0.7566 0.9922; 0.6715 0.6689 0.2444", "Ti": "0.1642 0.4125 0.7517; 0.8305 0.4110 0.7417", "Zn": "0.9930 0.6708 0.2574; 0.6612 0.5013 0.0020", "N": "0.9974 0.0024 0.1941; 0.1651 0.2308 0.1937; 0.9942 0.1672 0.4432; 0.1450 0.4116 0.4526; 0.9996 0.0055 0.6929; 0.1462 0.2522 0.6918; 0.0009 0.1694 0.9447; 0.1796 0.4072 0.9483; 0.9930 0.5029 0.1883; 0.1648 0.7661 0.2148; 0.9813 0.6569 0.4665; 0.1481 0.9312 0.4432; 0.9990 0.5022 0.7070; 0.1552 0.7599 0.7011; 0.9996 0.6665 0.9274; 0.1540 0.9283 0.9406; 0.3373 0.0032 0.2261; 0.5020 0.2439 0.2151; 0.3306 0.1857 0.4578; 0.5191 0.4108 0.4559; 0.3338 0.9844 0.6967; 0.5174 0.2413 0.6915; 0.3250 0.1697 0.9430; 0.4901 0.4214 0.9440; 0.3455 0.4873 0.2074; 0.5054 0.7691 0.1870; 0.3487 0.6748 0.4554; 0.5209 0.9103 0.4471; 0.3197 0.4933 0.6936; 0.5151 0.7539 0.6931; 0.3393 0.6597 0.9657; 0.4975 0.9051 0.9346; 0.6696 0.0021 0.2066; 0.8328 0.2331 0.1907; 0.6712 0.1621 0.4490; 0.8323 0.4104 0.4686; 0.6695 0.9984 0.6973; 0.8338 0.2401 0.6932; 0.6771 0.1695 0.9368; 0.8254 0.3982 0.9290; 0.6564 0.4904 0.2044; 0.8360 0.7683 0.1967; 0.6710 0.6665 0.4549; 0.8361 0.9180 0.4512; 0.6820 0.5131 0.6928; 0.8321 0.7577 0.7002; 0.6573 0.6704 0.9419; 0.8484 0.9301 0.9338"}}, "run_times": ["one phase's search with PET-MAD, and its r²SCAN+rVV10 relaxations in our DFT code, 2 runs (96 atoms): 240 to 417 s each on 8 vCPUs (Intel Xeon).", "r²SCAN+rVV10 relaxations and responses to fields and strains, for 1 phase, in our DFT code (96 atoms): 2,847 s on 16 vCPUs (Intel Xeon).", "the phases relaxed again in r²SCAN, in our DFT code, with steps from PET-MAD (96 atoms): 86 s on 8 vCPUs (Intel Xeon).", "r²SCAN relaxations and responses to fields and strains, for 1 phase, in our DFT code (96 atoms): 1,066 s on 16 vCPUs (Intel Xeon Platinum 8488C).", "the phases relaxed again in PBEsol, in our DFT code, with steps from PET-MAD (96 atoms): 83 s on 8 vCPUs (Intel Xeon).", "PBEsol relaxations and responses to fields and strains, for 1 phase, in our DFT code (96 atoms): 649 s on 16 vCPUs (AMD EPYC 9755).", "the phases relaxed again in LDA, in our DFT code, with steps from PET-MAD (96 atoms): 293 s on 8 vCPUs (Intel Xeon).", "LDA relaxations and responses to fields and strains, for 1 phase, in our DFT code (96 atoms): 258 s on 16 vCPUs (AMD EPYC 9R45).", "HSE06 relaxations and responses to fields and strains, for 1 phase, in our DFT code (96 atoms): 158 s on one H100."]}